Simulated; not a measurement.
{"formula": "La2(SeO4)3", "space_group": "C2/c", "property": "band gap", "method": {"name": "HSE06, without phonons or spin–orbit coupling, but for the values that name the coupling", "program": "dft"}, "notes": ["HSE06's band edges were sought on its k-mesh, at points where the ground state's bands lie at or near their edges, and where its own levels pointed to a narrower gap. So a place that symmetry doesn't fix is usually taken from those bands, and is only rough.", "Coordinates of k are in the reciprocal axes of the conventional cell."], "caution": "The crystal's structure or ground state is in some doubt; see the notes after the results.", "values": {"band_gap_eV": 6.18, "gap_type": "indirect, but nearly direct", "valence_top_at": "near k = (0, 0.38, 0)", "conduction_bottom_at": "Γ", "least_direct_gap_eV": 6.19, "least_direct_gap_at": "Γ", "band_gap_with_spin_orbit_eV": 6.19}, "structure": {"cell": {"a": 22.697, "b": 7.084, "c": 7.196, "beta": 107.19}, "sites": [["La", "8f", 0.1321, 0.1469, 0.1263], ["Se", "4e", 0, 0.1714, 0.25], ["Se", "8f", 0.1845, 0.3192, 0.6752], ["O", "8f", 0.0278, 0.2932, 0.1026], ["O", "8f", 0.0592, 0.0358, 0.3646], ["O", "8f", 0.1463, 0.4846, 0.1114], ["O", "8f", 0.1495, 0.1819, 0.798], ["O", "8f", 0.1802, 0.1891, 0.4824], ["O", "8f", 0.2453, 0.1381, 0.1929]], "relaxed_in": "r²SCAN", "starting_structure": "a guess, made by putting other elements into another crystal's structure, and relaxing or resizing it with learned potentials"}, "ground_state": {"method": "r²SCAN", "program": "dft", "energy_above_hull_meV_per_atom": 0, "band_gap_eV": 4.81, "magnetic_order": "none"}, "notes_on_the_results": {"notes": ["The gap with spin–orbit coupling is HSE06's, plus the 0.01 eV that the coupling adds to the gap in r²SCAN on this structure.", "The remaining notes are on the crystal's structure and ground state.", "Learned potentials relaxed some other structures of this formula and put them higher, and DFT didn't calculate them, so one may still be lower."], "on_the_method": {"known_error": "In our tests on 19 crystals other than halides to which it gave over 6 eV, HSE06 missed the measured gap, mostly an edge of absorption, by 0.65 eV on average, and was usually too narrow."}}, "run_times": {"this_property": ["HSE06 single point with band energies (34 atoms, 9 k-points, bands at 6 k-points): 26 s on 16 vCPUs (AMD EPYC).", "r²SCAN+SOC single point with band energies (34 atoms, 20 k-points, with a search for the band edges over many further k-points): 36 s on 16 vCPUs (AMD EPYC).", "Together these used 17 vCPU-minutes.", "Of these, the runs added for a study of the band edges with spin–orbit coupling (methods run: r²SCAN+SOC) used 9.6 vCPU-minutes.", "A calculation may also rest on runs that weren't added for it."]}}